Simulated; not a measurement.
{"step": "Ta(NH3)* → Ta(NH2)* + H*", "face": "ε-TaN(10-11)", "about": "Part of a network of reactions for the thermal atomic layer deposition of TaN on itself. The slab was cut from the crystal at rev-vdW-DF2's lattice (a = 5.210, c = 2.913 Å), and is 9.2 Å thick, with its lowest 58% of atoms held and N outermost. In rev-vdW-DF2 it had the lowest surface energy of 12 endings with the film's own formula, of 4 low-index faces that aren't polar, each in its smallest cell. In rev-vdW-DF2's tests of this slab with Cl, CO and an adatom, a finer k-mesh than the energies' moved an energy of adsorption by up to 0.02 eV (0.7%), a wider cell (where the site was the same) by 0.006 eV (0.3%), and more held layers by 0.03 eV (1.1%), where the percentages are of those energies' mean size. Vibrations are taken on a rigid slab, so by the reduced mass the stretch of a bond to one of its N, other than H's, can be a quarter or more too low. The film is taken to be this form of the crystal, though it may grow in another, or be amorphous.", "method": "Plane-wave PAW DFT in our DFT code. rev-vdW-DF2 made the structures and vibrations, from starts that learned potentials proposed, and r²SCAN+rVV10, optB88-vdW and RPBE are single points on those structures. optB88-vdW is close kin to rev-vdW-DF2, so their agreement shows little, and RPBE has no dispersion, so it binds large fragments too weakly. A star marks what is adsorbed. Each fragment is alone in its cell on a clean face, where a film that grows is crowded and rough. Energies are electronic, with no zero-point energy unless they say so. The slab is Ta48N48, with its lowest 56 atoms held, in a cell of 1.12 nm² by 25 Å, with a dipole correction. Its k-mesh is 2×2 shifted for structures and 3×3 shifted for energies, which are extrapolated from a Gaussian smearing of 0.2 eV. Each energy had a search for lower electronic states. rev-vdW-DF2's also tested for a magnet, and the other methods have spin only where it found one. Wavenumbers are with the slab held still, so by the reduced mass the stretch of a bond to one of its atoms is too low, by up to about half where that atom is much the lighter. Reactants and products are each at their lowest found, and apart, from runs that aren't among those timed here. Atoms count as bonded within 1.22 times the sum of their covalent radii plus 0.1 Å, and hollows of different stacking aren't told apart.", "search": "The learned potential PET-MAD began 18 scans and 40 guesses with the bonds half made, and refined the lowest, which it also tried at 24 other places. Another learned potential climbed from 32 copies of the lowest tops. DFT tried 2 of the lowest paths, and a lower one may exist. Moves between sites and conformers are taken to be faster than the step. One calculator jumped between all these structures, which is the likely cause of any warning on its trajectory's energy.", "known_errors": ["Against 15 barriers of small molecules on Ru, Rh, Ir and NiAl, derived from measurements (three are those of functionals that match molecular beams, one of them RPBE), the mean absolute error was 0.41 eV (46% of the mean size) in rev-vdW-DF2, 0.50 (55%) in r²SCAN+rVV10, 0.35 (39%) in optB88-vdW and 0.16 (18%) in RPBE. On average rev-vdW-DF2 put the 7 from the gas 0.56 eV (77%) too low, the 5 splittings on the surface 0.29 eV (31%) too low and the 3 recombinations 0.28 eV (22%) too high. In rev-vdW-DF2, 29 differences between them of over 0.2 eV (0.87 on average) were 58% off, and 86% had the right sign. So rev-vdW-DF2 missed our pass mark (0.2 eV and 25%, with differences under 50% off and 85% right in sign). RPBE met it. Trends between faces are barely tested. No measured case had a halogen, a precursor or a large ligand, or was on Mo or a silicide.", "In all 26 whole reactions that were checked against tabulated enthalpies (of metal halides, carbonyls and RuO₄), all four methods put the way from the gaseous precursor to the film too far uphill, by a mean 1.6 to 1.9 eV a molecule (47% to 57% of the mean size). Their spread doesn't show this error, and how it's shared among the steps is unknown.", "A random 162 steps were searched again on PET-MAD alone, about three times as hard and from another seed. In rev-vdW-DF2 its top was over 0.1 eV lower (about 14% of a typical barrier) in 24, and that much higher in 11. Only 10 of the lower ones were converged saddles that lead to the products, and those were at most 0.5 eV lower.", "As a test of the program alone, VASP made r²SCAN+rVV10 single points on the same structures for 1099 steps of smaller fragments without spin. Its barriers differed from our DFT code's by a mean 0.004 eV (0.6% of their mean size), and by at most 0.03."], "outcome": "The top is a saddle that was converged on DFT's forces, with a negative curvature along its mode. DFT relaxations from its two sides gave the structures before and after it. Those could stop at 0.05 eV/Å, so either may be a shelf and no true minimum.", "top_above_the_reactants_eV": {"rev-vdW-DF2": 0.34, "r²SCAN+rVV10": 0.33, "optB88-vdW": 0.35, "RPBE": 0.36, "range": "0.03 eV, 9% of their mean size (0.02 eV without RPBE)"}, "reaction_energy_eV": {"rev-vdW-DF2": -1.44, "r²SCAN+rVV10": -1.56, "optB88-vdW": -1.47, "RPBE": -1.19, "range": "0.37 eV, 26% of their mean size (0.12 eV without RPBE)", "signs": "agree"}, "rates": {"about": "By transition-state theory, at kT/h over the highest in free energy of the top and the two sides, with no tunnelling, diffusion or count of equivalent paths. Where two fragments meet, a constant is per site, and is to be multiplied by both coverages. The adsorbate's atoms vibrate harmonically on a rigid slab, with imaginary modes and those under 50 cm⁻¹ raised to that, which understates the entropy of what is loosely bound.", "°C": [200, 300, 400], "forward": {"rev-vdW-DF2_zero_point_change_to_the_top_eV": -0.17, "rev-vdW-DF2_prefactor_over_the_top_at_300_°C_per_s": "1.5e+12", "log10_rate_constant_per_s": {"rev-vdW-DF2": [10.3, 10.7, 11.0], "r²SCAN+rVV10": [10.5, 10.8, 11.0], "optB88-vdW": [10.2, 10.6, 10.8], "RPBE": [10.1, 10.5, 10.8], "range": [0.4, 0.3, 0.2], "range_without_RPBE": [0.3, 0.2, 0.2]}}, "backward": {"rev-vdW-DF2_zero_point_change_to_the_top_eV": -0.07, "rev-vdW-DF2_prefactor_over_the_top_at_300_°C_per_s": "4.6e+13", "log10_rate_constant_per_s": {"rev-vdW-DF2": [-4.6, -1.4, 0.9], "r²SCAN+rVV10": [-5.8, -2.3, 0.1], "optB88-vdW": [-5.1, -1.8, 0.6], "RPBE": [-2.2, 0.6, 2.6], "range": [3.6, 2.9, 2.5], "range_without_RPBE": [1.2, 0.9, 0.8]}}}, "in_rev-vdW-DF2": {"apart": {"Ta(NH3)*": "Ta to 2 N and 4 Ta", "Ta(NH2)*": "Ta to 2 N and 4 Ta; N to 1 Ta", "H*": "H to 2 Ta"}, "along_the_path": {"before": {"eV_against_the_top_on_the_structures_mesh": -0.33, "parting_N2–H4_Å": 1.03, "bonded": "Ta to 2 N and 4 Ta"}, "top": {"eV_against_the_top_on_the_structures_mesh": 0.0, "parting_N2–H4_Å": 1.31, "bonded": "Ta to 2 N and 4 Ta"}, "after": {"eV_against_the_top_on_the_structures_mesh": -1.62, "parting_N2–H4_Å": 2.91, "bonded": "Ta to 2 N and 4 Ta; H to 1 Ta"}}, "at_the_top": {"bonds_to_the_slab_Å": {"Ta1–N(s)": [2.03, 2.1], "Ta1–Ta(s)": [2.81, 2.85, 3.07, 3.23]}, "own_bonds_Å": {"Ta1–N2": 2.12, "N2–H3": 1.02, "Ta1–H4": 2.01, "N2–H4": 1.31, "N2–H5": 1.02}, "bader_charge_e": 0.79, "bader_charges_e": {"Ta1": 1.13, "N2": -1.16, "H3": 0.39, "H4": 0.05, "H5": 0.38}, "work_function_eV": {"clean": 4.28, "with_it": 3.54}, "d_band_centre_of_the_bonded_atoms_when_clean_eV": 0.95, "largest_move_of_a_slab_atom_Å": 0.21, "wavenumbers_cm-1": "1185i 66 100 143 171 190 327 487 516 742 1120 1441 1534 3383 3476", "structure_Å": "Ta1 0.00 0.00 0.95; N2 0.14 1.22 2.68; H3 1.03 1.44 3.15; H4 0.25 1.89 1.57; H5 -0.64 1.62 3.19; Ta(s) -1.69 -0.01 -1.30; Ta(s) 0.26 2.52 -0.78; Ta(s) 0.31 -2.66 -0.85; N(s) 0.37 0.48 -0.99; Ta(s) 2.45 -0.11 -0.50; N(s) -1.16 -1.55 0.16"}}, "run_times": ["a search for a fragment's poses with the learned potential PET-MAD (101 atoms): 337 s on 16 vCPUs (Intel Xeon).", "a search for a step's saddles with the learned potential PET-MAD (101 atoms): 881 s on 16 vCPUs (Intel Xeon).", "rev-vdW-DF2 search for a saddle and its ends in our DFT code, with the learned potential PET-MAD choosing the steps (101 atoms): 2,920 s on 16 vCPUs (Intel Xeon).", "rev-vdW-DF2 relaxation of a slab in our DFT code (96 atoms): 72 s on 16 vCPUs (AMD EPYC).", "rev-vdW-DF2 single point on a slab in our DFT code, with a search for lower electronic states, 3 runs (96 to 101 atoms): 51 to 1,312 s each on 16 vCPUs (Intel Xeon).", "r²SCAN+rVV10 single point on a slab in our DFT code, with a search for lower electronic states, 2 runs (96 to 101 atoms): 346 to 514 s each on 16 vCPUs (AMD EPYC, Intel Xeon).", "optB88-vdW single point on a slab in our DFT code, with a search for lower electronic states, 2 runs (96 to 101 atoms): 78 to 147 s each on 16 vCPUs (AMD EPYC, Intel Xeon).", "RPBE single point on a slab in our DFT code, with a search for lower electronic states, 2 runs (96 to 101 atoms): 153 to 158 s each on 16 vCPUs (Intel Xeon).", "searches for saddles and their ends with a learned potential, and not DFT (101 atoms): 25 s on one shared H100.", "rev-vdW-DF2 force constants of an adsorbate by finite differences in our DFT code (101 atoms): 1,083 s on 16 vCPUs (Intel Xeon)."]}